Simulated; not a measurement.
{"title": "The residual resistivity of TiSi2 (C49) with vacancies on sites of Ti, 3.0 for each 100 of all its sites, which is 9% of its Ti sites", "composition, at.%": {"Ti": 31.2, "Si": 68.8}, "the perfect crystal": "TiSi2 (C49), Cmcm (63)", "series": ["The residual resistivity of TiSi2 (C49) with vacancies on sites of Ti", "The residual resistivity of TiSi2 (C49) with defects, about 3 for each 100 of all the crystal's sites", "The residual resistivity of silicides with vacancies on sites of the other element, about 3 for each 100 of all the crystal's sites"], "method": "The Kubo–Greenwood formula, summed by our own script on the levels and velocities of plane-wave PAW DFT in VASP 6.6.1, in r²SCAN, PBEsol and LDA, all on structures that PBEsol relaxed at 400 eV on 2×2×2 k-points. Each method has one self-consistent run on each cell, on 8 other inequivalent k-points, at 400 eV, with a Gaussian smearing of 0.1 eV and the PBE PAW datasets Si and Ti_pv. The runs have no spin, and no moments were tried. A periodic cell conducts perfectly by itself, so each one's conductivity, as a mean over directions, was summed with an added scattering rate η of 0.1 to 0.5 eV (a Lorentzian's half width), and fitted to 1/(ρ + aη) + cη. The result is the cells' mean ρ, and the extrapolation is our own. The atoms are at rest, so it leaves out phonons, as well as grain boundaries, surfaces, spin–orbit coupling and localisation beyond the cell.", "structures found by": "Three supercells of different shapes each had 66 Ti and 132 Si sites. In each, 6 random Ti atoms were taken out. Each cell was shaken and relaxed on the learned potential PET-MAD, and PBEsol then relaxed its atoms and its cell. The disorder is frozen in, and wasn't annealed. We didn't calculate whether the crystal would hold so much, or would hold it in this form, so a real film may instead have other defects, clusters or a second phase.", "our tests": "We compared about 680 of our results with about 3 defects for each 100 sites, in PBEsol, with the dilute limit by another method and program, which they needn't match exactly. In hosts with ample carriers, about 530 defects with no spin gave a median of 0.99 times that limit, with four fifths between 0.78 and 1.22 times, and all between 0.3 and 2.5. Another 70 weak scatterers, whose limit is under 5 µΩ·cm, gave 0.8 to 2.3 times, and 34 that were run with spin 0.2 to 1.9. In semimetals and other hosts with few carriers, 46 gave 0.1 to 3.3 times. That leaves out the cases that we call unresolved and ten whose guests lay in another place, and no larger amount was compared. The functionals share these errors, so their spread is no bound on them.", "lab check": "This method narrowly passed its lab check on crystals. r²SCAN (or PBEsol, for three with moments) was off by a factor of 1.32 on average, where our limit for passing is 1.35, against the measured residual resistivities of 21 crystals with 2 to 26% of vacancies or solutes. It gave 0.6 to 1.3 times the measured value, but 3.5 times for one nitride whose perfect crystal is unstable. It put in the right order all ten pairs that differ only in amount, and whose measured values differ by over 20%. None had interstitials or exchanged atoms, and none was of NiAl, TiN, Ru, Mo, Rh or Ir.", "results": {"r²SCAN": {"the residual resistivity, in µΩ·cm": 147, "the same from each cell alone, µΩ·cm": [144, 143, 154], "the same from η of 0.2 to 0.6 eV, µΩ·cm": 155, "the same for the perfect crystal, which should give zero, µΩ·cm": 7.4, "states at the Fermi level, per eV and atom": 0.25, "the perfect crystal's states there": 0.24}, "PBEsol": {"the residual resistivity, in µΩ·cm": 148, "the same from each cell alone, µΩ·cm": [142, 144, 159], "the same from η of 0.2 to 0.6 eV, µΩ·cm": 157, "the same for the perfect crystal, which should give zero, µΩ·cm": 8.8, "states at the Fermi level, per eV and atom": 0.27, "the perfect crystal's states there": 0.26}, "LDA": {"the residual resistivity, in µΩ·cm": 150, "the same from each cell alone, µΩ·cm": [143, 145, 161], "the same from η of 0.2 to 0.6 eV, µΩ·cm": 158, "the same for the perfect crystal, which should give zero, µΩ·cm": 9.2, "states at the Fermi level, per eV and atom": 0.27, "the perfect crystal's states there": 0.26}}, "the methods' range, as % of their mean": 2, "the resistivity over the number of defects for each 100 of all the sites, µΩ·cm": {"r²SCAN": 49, "PBEsol": 49, "LDA": 50}, "each element's rough share of the states at the Fermi level within the atoms' spheres, in r²SCAN, %": {"Ti": 80, "Si": 20}, "the relaxed cells, in PBEsol": {"density, g/cm³": 4.01, "the perfect crystal's density, g/cm³": 4.13, "swelling over the perfect crystal with as many sites, % by volume (unsure by 0.5 points or more)": -1.2, "the largest principal strain of any cell against the perfect crystal, at equal volumes, % (unsure by up to 2 points)": 0.4, "rms move of the atoms from their sites, Å": 0.08, "shortest and typical distance from an atom of the first element to the nearest of the second, Å": {"Ti–Ti": [3.18, 3.23], "Ti–Si": [2.5, 2.55], "Si–Si": [2.34, 2.43]}}, "the first cell": {"vectors, Å": [[1.768, -6.631, -10.633], [14.045, -0.003, 3.53], [-0.006, -13.271, 7.094]], "atoms, Å": [["Si", 3.48, -7.38, -7.95], ["Si", 3.41, -19.05, -2.59], ["Si", 3.49, -16.53, -0.92], ["Si", 1.76, -3.33, 0.9], ["Si", 3.52, -7.34, -4.5], ["Si", 3.34, -5.65, -6.31], ["Si", 3.5, -3.31, -4.42], ["Si", 3.52, -9.98, -6.22], ["Si", 3.4, -7.54, -0.83], ["Si", 3.52, -5.89, -2.63], ["Si", 3.51, -3.3, -0.87], ["Si", 3.51, -9.98, -2.69], ["Si", 3.36, -7.6, 2.54], ["Si", 3.48, -5.91, 0.89], ["Si", 3.5, -3.33, 2.66], ["Si", 3.49, -9.9, 0.87], ["Si", 5.15, -14.16, -4.37], ["Si", 5.28, -12.61, -6.23], ["Si", 5.27, -9.96, -4.44], ["Si", 3.49, -10.0, 4.42], ["Si", 5.08, -14.22, -0.99], ["Si", 5.22, -12.53, -2.65], ["Si", 5.26, -9.96, -0.9], ["Si", 5.24, -16.53, -2.65], ["Si", 5.25, -14.07, 2.66], ["Si", 5.26, -12.54, 0.83], ["Si", 5.26, -9.96, 2.64], ["Si", 5.25, -16.6, 0.89], ["Si", 5.25, -14.07, 6.2], ["Si", 5.24, -12.46, 4.43], ["Si", 5.25, -9.95, 6.2], ["Si", 5.26, -3.33, -2.66], ["Si", 7.03, -7.43, -7.99], ["Si", 5.24, -12.45, 7.97], ["Si", 7.02, -16.58, -0.89], ["Si", 5.26, -3.32, 0.88], ["Si", 7.02, -7.44, -4.44], ["Si", 7.02, -5.84, -6.21], ["Si", 7.01, -16.58, 2.65], ["Si", 7.03, -9.97, -6.21], ["Si", 7.02, -7.43, -0.9], ["Si", 7.02, -5.83, -2.67], ["Si", 7.03, -3.31, -0.89], ["Si", 7.02, -9.96, -2.67], ["Si", 7.01, -7.44, 2.65], ["Si", 7.03, -5.83, 0.88], ["Si", 7.03, -3.32, 2.66], ["Si", 7.02, -9.97, 0.87], ["Si", 8.77, -14.08, -4.44], ["Si", 7.02, -5.84, 4.42], ["Si", 8.79, -9.95, -4.44], ["Si", 7.01, -9.96, 4.42], ["Si", 8.78, -14.07, -0.88], ["Si", 8.79, -12.48, -2.67], ["Si", 8.79, -9.95, -0.89], ["Si", 8.78, -16.59, -2.66], ["Si", 8.79, -14.07, 2.65], ["Si", 8.79, -12.45, 0.88], ["Si", 8.78, -9.95, 2.66], ["Si", 8.79, -16.59, 0.88], ["Si", 8.79, -14.07, 6.2], ["Si", 8.78, -12.47, 4.43], ["Si", 8.78, -9.95, 6.2], ["Si", 8.79, -3.31, -2.67], ["Si", 10.56, -7.44, -7.98], ["Si", 8.79, -12.46, 7.98], ["Si", 10.56, -16.57, -0.88], ["Si", 8.8, -3.32, 0.88], ["Si", 10.55, -7.45, -4.43], ["Si", 10.57, -5.83, -6.2], ["Si", 10.55, -16.56, 2.66], ["Si", 10.55, -9.96, -6.2], ["Si", 10.55, -7.44, -0.89], ["Si", 10.56, -5.82, -2.66], ["Si", 10.55, -3.3, -0.9], ["Si", 10.54, -9.96, -2.67], ["Si", 10.53, -7.37, 2.68], ["Si", 10.54, -5.83, 0.87], ["Si", 10.55, -3.29, 2.65], ["Si", 10.55, -9.97, 0.89], ["Si", 10.57, -7.41, 6.2], ["Si", 10.67, -5.75, 4.51], ["Si", 12.33, -10.02, -4.44], ["Si", 10.54, -9.95, 4.43], ["Si", 12.3, -14.02, -0.93], ["Si", 12.44, -12.38, -2.74], ["Si", 12.3, -9.94, -0.88], ["Si", 10.54, -9.97, 7.96], ["Si", 12.46, -14.1, 2.79], ["Si", 12.29, -12.54, 0.92], ["Si", 12.29, -9.94, 2.66], ["Si", 12.31, -16.59, 0.88], ["Si", 12.44, -14.08, 6.13], ["Si", 12.47, -12.37, 4.51], ["Si", 12.32, -10.01, 6.19], ["Si", 12.33, -16.51, 4.44], ["Si", 12.28, -0.67, 2.7], ["Si", 12.39, -12.45, 7.89], ["Si", 14.07, -16.56, -0.91], ["Si", 12.3, -3.32, 0.89], ["Si", 14.09, -7.34, -4.47], ["Si", 14.22, -18.89, 1.0], ["Si", 14.07, -16.52, 2.69], ["Si", 12.29, -3.42, 4.46], ["Si", 14.04, -7.41, -0.92], ["Si", 14.15, -5.78, -2.71], ["Si", 14.05, -3.23, -0.9], ["Si", 14.05, -10.07, -2.7], ["Si", 14.21, -7.51, 2.77], ["Si", 14.04, -5.91, 0.92], ["Si", 14.03, -3.31, 2.66], ["Si", 14.06, -9.94, 0.87], ["Si", 14.11, -7.45, 6.13], ["Si", 13.97, -5.8, 4.47], ["Si", 1.74, -10.03, -7.97], ["Si", 14.08, -9.96, 4.43], ["Si", 1.89, -14.15, -4.37], ["Si", 1.65, -12.5, -6.25], ["Si", 1.76, -9.96, -4.44], ["Si", 14.05, -10.07, 7.91], ["Si", 1.73, -14.07, -0.84], ["Si", 1.82, -12.54, -2.66], ["Si", 1.77, -9.85, -0.88], ["Si", 1.78, -16.61, -2.63], ["Si", 1.57, -14.16, 2.59], ["Si", 1.6, -12.47, 0.96], ["Si", 1.74, -9.94, 2.6], ["Si", 1.72, -16.62, 0.88], ["Si", 1.76, -13.97, 6.21], ["Si", 1.63, -12.43, 4.3], ["Si", 3.51, -16.49, -4.4], ["Si", 1.75, -3.32, -2.63], ["Ti", 1.76, -5.3, 2.68], ["Ti", 3.52, -11.95, -4.48], ["Ti", 3.49, -14.64, 0.92], ["Ti", 3.49, -11.92, -0.85], ["Ti", 3.49, -14.61, 4.42], ["Ti", 3.5, -11.91, 2.61], ["Ti", 3.51, -1.35, 0.9], ["Ti", 3.48, -11.92, 6.21], ["Ti", 5.29, -7.99, -6.22], ["Ti", 5.25, -18.54, -0.89], ["Ti", 5.26, -7.98, -2.67], ["Ti", 5.26, -5.29, -4.44], ["Ti", 5.26, -7.99, 0.87], ["Ti", 5.28, -5.28, -0.88], ["Ti", 5.25, -7.99, 4.41], ["Ti", 5.27, -5.29, 2.64], ["Ti", 7.01, -14.62, -2.66], ["Ti", 7.03, -11.92, -4.43], ["Ti", 7.01, -14.62, 0.87], ["Ti", 7.04, -11.92, -0.9], ["Ti", 7.02, -14.62, 4.43], ["Ti", 7.02, -11.93, 2.65], ["Ti", 7.03, -1.35, 0.88], ["Ti", 7.02, -11.92, 6.2], ["Ti", 8.79, -7.98, -6.21], ["Ti", 8.79, -18.55, -0.88], ["Ti", 8.78, -7.98, -2.66], ["Ti", 8.79, -5.28, -4.44], ["Ti", 8.78, -7.99, 0.88], ["Ti", 8.78, -5.28, -0.9], ["Ti", 8.77, -7.99, 4.43], ["Ti", 8.79, -5.29, 2.66], ["Ti", 10.53, -14.63, -2.67], ["Ti", 10.56, -11.92, -4.43], ["Ti", 10.55, -14.61, 0.89], ["Ti", 10.55, -11.93, -0.9], ["Ti", 10.54, -14.61, 4.43], ["Ti", 10.55, -11.93, 2.68], ["Ti", 10.55, -1.33, 0.87], ["Ti", 10.54, -11.93, 6.19], ["Ti", 12.3, -8.01, -6.19], ["Ti", 12.32, -18.56, -0.87], ["Ti", 12.3, -8.01, -2.69], ["Ti", 12.32, -5.25, -4.42], ["Ti", 12.3, -7.97, 0.9], ["Ti", 12.31, -5.28, -0.89], ["Ti", 12.29, -8.0, 4.41], ["Ti", 12.29, -5.28, 2.64], ["Ti", 14.08, -14.62, -2.66], ["Ti", 14.06, -14.63, 0.87], ["Ti", 14.05, -11.92, -0.85], ["Ti", 14.06, -11.88, 2.61], ["Ti", 14.03, -14.61, 8.02], ["Ti", 1.76, -8.0, -9.76], ["Ti", 14.05, -11.89, 9.73], ["Ti", 1.75, -8.01, -6.2], ["Ti", 1.77, -7.98, -2.71], ["Ti", 1.74, -5.26, -4.39], ["Ti", 1.75, -5.3, -0.88], ["Ti", 1.74, -8.04, 4.4]]}, "run_times": ["relaxations with the learned potential PET-MAD, and not DFT, 4 runs (192 to 198 atoms): 23 to 38 s each on 4 vCPUs (AMD EPYC, Intel Xeon).", "PBEsol relaxation, in VASP, 4 runs (192 to 198 atoms): 827 to 1,616 s each on 32 vCPUs (AMD EPYC, Intel Xeon).", "r²SCAN single point with optical matrix elements, in VASP, 6 runs (192 to 198 atoms): 1,407 to 2,975 s each on 32 vCPUs (AMD EPYC, Intel Xeon).", "PBEsol single point with optical matrix elements, in VASP, 6 runs (192 to 198 atoms): 962 to 1,946 s each on 32 vCPUs (AMD EPYC, Intel Xeon).", "LDA single point with optical matrix elements, in VASP, 6 runs (192 to 198 atoms): 864 to 1,805 s each on 32 vCPUs (AMD EPYC, Intel Xeon)."]}